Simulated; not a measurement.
{"series": "Decomposition of MCpCl3 in the gas", "what_changes": "the metal M", "about": "These values are gathered from the members' own records, and the series may have further members that aren't given here. A pair of members is compared in the methods that have both. The methods disagree on it if two put it in opposite orders, each by more than any stated margin, and it's otherwise too close to tell if one is within that margin. Signs are counted likewise. A percentage is null where the mean size is within the margin. Agreement between methods doesn't show that they're right.", "quantities": [{"quantity": "log10 of the forward rate per second of the first step of decomposition, or of a ceiling on it, at 300 °C", "methods_and_checks": ["Single points in Gaussian bases in the DFT code, on PBE0-D3(BJ) structures, for the single steps that a search with the learned potential OrbMol-v2 found likeliest. Saddles have transition-state theory's rates, and bonds that break without one a ceiling, from rejoining at every collision. The rates are for 10 Pa of the vapour in 100 Pa of N2, and are forward ones alone, so less is lost where the products rejoin. Surfaces, chains and routes of several steps aren't counted, and can be far faster. Against 5 measured rates of silanes' and aluminium alkyls' eliminations at high pressure, the rates were off by a mean factor of 18.1 in ωB97M-V, 19.8 in PBE0-D3(BJ) and 86.0 in r²SCAN-D4. As free-energy barriers, in ωB97M-V, 8 differences between them of over 0.2 eV (0.68 on average) were 29% off, and 100% had the right sign. So ωB97M-V missed our pass mark (tenfold, with differences under 50% off and 85% right in sign). No transition metal's rate was checked, nor the slowing at low pressure."], "members": [{"member": "TiCpCl3", "note": "In ωB97M-V at 300 °C the fastest is TiCpCl3 → TiCl3 + Cp, which has only a ceiling. It's for single molecules, with no oligomer counted. Its own record has doubts.", "ωB97M-V": -6.8, "PBE0-D3(BJ)": -7.9, "r²SCAN-D4": -9.1, "ωB97M(2)": -10.7, "CCSD(T)": -10.5}, {"member": "ZrCpCl3", "note": "In ωB97M-V at 300 °C the fastest is ZrCpCl3 → ZrCl3 + Cp, which has only a ceiling. It's for single molecules, with no oligomer counted.", "ωB97M-V": -18.4, "PBE0-D3(BJ)": -17.9, "r²SCAN-D4": -16.7, "ωB97M(2)": -19.5, "CCSD(T)": -19.1}, {"member": "HfCpCl3", "note": "In ωB97M-V at 300 °C the fastest is HfCpCl3 → HfCl3 + Cp, which has only a ceiling. It's for single molecules, with no oligomer counted.", "ωB97M-V": -20.4, "PBE0-D3(BJ)": -19.4, "r²SCAN-D4": -18.2, "ωB97M(2)": -21.8, "CCSD(T)": -20.6}], "agreement": {"margin": 0.5, "all methods": {"on_each_member's_sign": {"agree": 3, "disagree": 0}, "on_each_pair's_order": {"agree": 3, "disagree": 0}}, "PBE0-D3(BJ) against ωB97M-V": {"on_each_member's_sign": {"agree": 3, "disagree": 0}, "on_each_pair's_order": {"agree": 3, "disagree": 0}, "mean_difference": 0.133, "mean_absolute_difference_as_percent_of_the_mean_size": 5.7, "mean_absolute_difference_in_changes_between_members_as_percent_of_their_mean_size": 15.4}, "r²SCAN-D4 against ωB97M-V": {"on_each_member's_sign": {"agree": 3, "disagree": 0}, "on_each_pair's_order": {"agree": 3, "disagree": 0}, "mean_difference": 0.533, "mean_absolute_difference_as_percent_of_the_mean_size": 13.6, "mean_absolute_difference_in_changes_between_members_as_percent_of_their_mean_size": 33.1}, "ωB97M(2) against ωB97M-V": {"on_each_member's_sign": {"agree": 3, "disagree": 0}, "on_each_pair's_order": {"agree": 3, "disagree": 0}, "mean_difference": -2.13, "mean_absolute_difference_as_percent_of_the_mean_size": 14.0, "mean_absolute_difference_in_changes_between_members_as_percent_of_their_mean_size": 20.6}, "CCSD(T) against ωB97M-V": {"on_each_member's_sign": {"agree": 3, "disagree": 0}, "on_each_pair's_order": {"agree": 3, "disagree": 0}, "mean_difference": -1.53, "mean_absolute_difference_as_percent_of_the_mean_size": 10.1, "mean_absolute_difference_in_changes_between_members_as_percent_of_their_mean_size": 25.7}}}]}